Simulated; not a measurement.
{"molecule": "SiH3(OSiMe3)", "what": "The cross section and rate for the ionisation of (trimethylsiloxy)silane by electrons, with its polarisability, in the gas", "formula": "C3H12OSi2", "ligands": {"OSiMe3": "trimethylsiloxo"}, "about": "Each species is calculated as one molecule in vacuum, in its lowest form found. Molecules are chosen to fill series, and some have never been made.", "series": ["The ions of MH3(OSiMe3), in the gas", "The ions of Si(OSiMe3)X3, in the gas", "The ions of SiH3X, in the gas"], "method": {"structure": "The lowest form found of the neutral, a singlet, from starts that the learned potential OrbMol-v2 proposed. It was relaxed in ωB97X-D3(BJ), in PySCF.", "cross_section": "The binary-encounter-Bethe (BEB) model of Kim and Rudd (Phys. Rev. A 50, 3954), a formula with no fitted constant, on the binding and kinetic energies of Hartree–Fock orbitals from PySCF 2.15.1. Those are in def2-TZVP. The level with the largest share (96%) of the orbital that ωB97X-D3(BJ)'s ion lacks is moved to ωB97M-V's vertical ionisation energy, as is any that lies above that, and the others keep Hartree–Fock's energies, which are often too deep. The rates depend strongly on those levels, so they're rougher than the peak. It's the total over all the ions that a collision gives, but leaves out excitation followed by autoionisation. Orbitals of like energies are listed together. Atoms beyond Ne have that basis uncontracted, and SBKJC core potentials, after Huo and Kim (Chem. Phys. Lett. 319, 576). Ionisation from those cores is left out.", "on_G₀W₀'s_levels": "The same sum, on ωB97X-D3(BJ)'s orbitals in that basis, with their binding energies from PySCF's G₀W₀ (density-fitted, by analytic continuation), and with no level moved. Each estimates a band of the photoelectron spectrum, without spin–orbit coupling, though beyond about 20 eV a real band often breaks up into satellites. Levels that DFT puts deeper than 40 eV only keep DFT's energies, and are marked so. A level's make-up is Löwdin's, in the free atoms' orbitals.", "dipole_and_polarisability": "ωB97M-V without its VV10 term, in PySCF, with all electrons in x2c-TZVPPall and diffuse functions. The polarisability is the electronic part alone, from the dipole in small static fields."}, "checks_against_measurements": ["On 13 measured peak cross sections of main-group molecules (etchants, CO2 and halides of Si, Ga, Ge and Sn), BEB on Hartree–Fock's levels is off by a mean of 1.54 Å² (20.6%), and it misses the limits that were set beforehand (20% in values, 50% in their differences, and 85% of those with the right sign). Its mean signed error is -9.8%, and its largest is 3.71 Å². Its differences between related molecules are 38% off, and 10 of the 11 that are clearly not zero have the right sign. On those 13, BEB on G₀W₀'s levels is off by 22.7%, and misses the limits too. On 7 more (alcohols, oxides of nitrogen and C2H2), which are too few to judge, the two are off by 12.5% and 20.6%, or 16.1% and 19.5% with a rough value for SiMe4.", "The rates, and the cross sections away from the peak, aren't checked.", "On 240 measured photoelectron bands up to 20 eV, of 50 small closed-shell molecules with no metal (matched in order), G₀W₀ is off by a mean of 0.24 eV (1.6%) and at most 1.0 eV, which passes the limit of 3% that was set beforehand. On 58 measured first bands of closed shells, many with heavy atoms, G₀W₀ is off by a mean of 0.15 eV (1.3%) and at most 0.5 eV, which passes the limit of 3% that was set beforehand. Radicals' aren't checked.", "On 16 measured polarisabilities (of hydrides, halides, three metallocenes and OsO4), ωB97M-V is off by a mean of 0.31 Å³ (3.6%), which passes the limit of 6% that was set beforehand, as do its trends. It had no case like this one, so this counts as unchecked."], "vertical_ionisation_energy_eV": {"ωB97M-V": 10.24, "PBE0-D3(BJ)": 9.86, "r²SCAN-D4": 9.61, "B2GP-PLYP-D3(BJ)": 10.21, "CCSD(T)": 10.44}, "Hartree–Fock_orbitals_[binding_eV,kinetic_eV,electrons]": [[11.5, 33.8, 4, "moved to the ionisation energy"], [12.6, 22.7, 4], [14.4, 29.8, 8], [15.1, 26.9, 4], [15.8, 29.0, 4], [15.8, 35.4, 2], [17.5, 25.0, 2], [20.6, 31.1, 2], [25.1, 33.0, 4], [26.3, 29.3, 2], [36.1, 70.5, 2], [304.8, 435.9, 6], [559.0, 794.3, 2]], "BEB_cross_section_Å²": {"12 eV": 0.433, "15 eV": 1.7, "20 eV": 5.64, "30 eV": 11.4, "50 eV": 16.1, "70 eV": 17.0, "100 eV": 16.5, "200 eV": 12.9, "500 eV": 7.51, "1000 eV": 4.53}, "its_peak": {"eV": 73, "Å²": 17.0}, "BEB_rate_coefficient_for_Maxwellian_electrons_m³_per_s": {"kT = 2 eV": {"value": 2.9e-16, "with_the_methods'_highest_and_lowest_ionisation_energies": [2.6e-16, 3.9e-16]}, "kT = 3 eV": {"value": 2.7e-15, "with_the_methods'_highest_and_lowest_ionisation_energies": [2.5e-15, 3.2e-15]}, "kT = 5 eV": {"value": 2e-14, "with_the_methods'_highest_and_lowest_ionisation_energies": [1.9e-14, 2.2e-14]}, "kT = 10 eV": {"value": 1.1e-13, "with_the_methods'_highest_and_lowest_ionisation_energies": [1.1e-13, 1.2e-13]}}, "on_G₀W₀'s_levels": {"G₀W₀_levels_[binding_eV,kinetic_eV,electrons,make-up]": [[10.7, 37.5, 4, "50% C 2p, 22% O 2p"], [11.9, 25.9, 4, "42% H 1s, 22% Si 3p"], [13.5, 31.7, 2, "32% H 1s, 31% C 2p"], [13.6, 32.7, 4, "38% C 2p, 28% H 1s"], [13.7, 27.3, 2, "58% C 2p, 39% H 1s"], [14.2, 27.9, 4, "50% C 2p, 32% H 1s"], [14.7, 28.7, 4, "40% C 2p, 24% H 1s"], [14.9, 24.9, 2, "53% C 2p, 25% H 1s"], [16.3, 25.3, 2, "28% H 1s, 22% Si 3s"], [18.8, 28.3, 2, "40% O 2p, 31% Si 3s"], [22.2, 33.8, 4, "52% C 2s, 37% H 1s"], [23.1, 29.6, 2, "48% C 2s, 32% H 1s"], [30.5, 70.5, 2, "74% O 2s"], [278.9, 435.5, 6, "99% C 1s", "DFT's"], [522.6, 793.8, 2, "100% O 1s", "DFT's"]], "BEB_cross_section_Å²": {"12 eV": 0.27, "15 eV": 1.97, "20 eV": 6.43, "30 eV": 12.7, "50 eV": 17.6, "70 eV": 18.5, "100 eV": 17.8, "200 eV": 13.9, "500 eV": 8.03, "1000 eV": 4.83}, "its_peak": {"eV": 72, "Å²": 18.5}, "BEB_rate_coefficient_for_Maxwellian_electrons_m³_per_s": {"kT = 2 eV": 2.9e-16, "kT = 3 eV": 2.9e-15, "kT = 5 eV": 2.2e-14, "kT = 10 eV": 1.2e-13}, "agreement": "Its first level, at 10.66 eV, is 4% above ωB97M-V's vertical ionisation energy. Its peak is 9% above that on Hartree–Fock's levels, and its rate at kT = 3 eV is 8% above theirs."}, "in_ωB97M-V": {"dipole_moment_D": 1.04, "mean_polarisability_Å³": 13.6}, "atoms_in_ωB97X-D3(BJ)_Å": "Si 0.000 0.000 0.000; H 0.695 0.424 -1.247; H -1.046 -0.994 -0.365; H -0.647 1.181 0.622; C 2.979 -1.817 2.784; Si 2.100 -1.925 1.146; C 3.311 -1.809 -0.270; C 1.114 -3.504 1.021; O 1.059 -0.640 1.062; H 2.263 -1.860 3.620; H 3.690 -2.651 2.901; H 3.543 -0.874 2.869; H 2.792 -1.842 -1.242; H 4.028 -2.645 -0.243; H 3.884 -0.869 -0.226; H 0.378 -3.578 1.838; H 0.566 -3.557 0.067; H 1.775 -4.385 1.079", "run_times": ["ωB97X-D3(BJ) relaxations of a neutral species, with its vibrations, and its single points in four functionals and with spin–orbit coupling, and its ions at that structure, its Hartree–Fock orbitals and its dipole in small fields, in PySCF (18 atoms): 552 s on 8 vCPUs (AMD EPYC).", "ωB97X-D3(BJ) single points of a neutral and its cation, with the neutral's Hartree–Fock orbitals and G0W0 levels, in PySCF (18 atoms): 96 s on 4 vCPUs (Intel Xeon)."]}